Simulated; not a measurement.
{"formula": "Ta5Al3", "space_group": "C2/m", "property": "relaxed structure and formation energy", "method": {"name": "r²SCAN", "program": "our DFT code", "known_error": "On alloys and other crystals with few anions or none in our tests, it missed measured formation enthalpies by 0.05 eV per atom and volumes by 1.5% on average. Its competing phases and elements may have used one too. Put on one zero, their energies agreed within 0.13 meV per atom in nine of ten, but about one magnetic run in fifty ended in another state."}, "notes": ["A learned potential took the relaxation's first steps, and DFT finished it. No distortion of lower symmetry was looked for, except any that an order of spins or orbitals brings, so the crystal may be unstable against one.", "The values with spin–orbit coupling rest on a further run, with no atom moved. All the others leave it out. In our tests on six compounds, our DFT code and VASP differed by 0.01 eV per atom on average in the coupling's effect on the formation energy.", "The hull is built from a list of measured and predicted phases of these elements, in the same method. Most of those were relaxed by a learned potential and then loosely by DFT, which in a few left the potential's cell as it was.", "In our tests the cohesive energies of 22 transition metals missed by 0.4 eV per atom on average, and a compound carries its elements' errors in proportion.", "The states at the Fermi level are averaged over about 0.1 eV.", "A label such as Ta1 counts that element's sites, in the structure's order.", "The formation energy is relative to bcc Ta and fcc Al."], "values": {"formation_energy_eV_per_atom": -0.265, "energy_above_hull_meV_per_atom": 44, "cohesive_energy_eV_per_atom": 6.58, "band_gap_eV": 0.0, "states_at_fermi_level_per_eV_per_atom": 0.54, "unenhanced_sommerfeld_coefficient_mJ_per_K2_per_mol_of_atoms": 1.28, "density_g_per_cm3": 12.08, "volume_Å3_per_atom": 16.94, "magnetic_order": "none", "formation_energy_with_spin_orbit_eV_per_atom": -0.276, "band_gap_with_spin_orbit_eV": 0.0, "states_at_fermi_level_with_spin_orbit_per_eV_per_atom": 0.55, "dimensions_of_bonding": 3, "is_polar": false, "nearest_neighbours_Å": {"Al–Al": 2.55, "Ta–Ta": 2.55, "Ta–Al": 2.73}, "neighbours": {"Ta1": "10 Ta (2 at 2.55 and 8 at 3.22 to 3.24 Å) and 4 Al (1 at 2.73 and 3 at 2.74 Å)", "Ta2": "6 Al (2 at 2.73, 2 at 2.74 and 2 at 2.95 Å) and 9 Ta at 2.96 to 3.42 Å", "Ta3": "6 Al at 2.73 to 2.96 Å and 9 Ta at 2.96 to 3.42 Å", "Al1": "2 Al at 2.55 Å and 8 Ta (4 at 2.73 and 4 at 2.74 Å)", "Al2": "10 Ta (2 at 2.73, 4 at 2.74 and 4 at 2.95 Å)", "Al3": "10 Ta at 2.73 to 2.96 Å"}, "lowest_mixture_of_other_formulas": [{"formula": "Ta2Al", "space_group": "P4_2/mnm", "share_of_atoms": 0.9, "formation_energy_eV_per_atom": -0.302, "structure_is_from": "the Materials Project"}, {"formula": "TaAl3", "space_group": "I4/mmm", "share_of_atoms": 0.1, "formation_energy_eV_per_atom": -0.369, "structure_is_from": "the Materials Project"}], "energy_above_that_mixture_meV_per_atom": 44}, "structure": {"cell": {"a": 5.099, "b": 14.582, "c": 7.717, "beta": 109.13}, "sites": [["Ta", "4i", 0.2494, 0, 0.4988], ["Ta", "8j", 0.1012, 0.3236, 0.7029], ["Ta", "8j", 0.1725, 0.1014, 0.8529], ["Al", "4g", 0, 0.2508, 0], ["Al", "4h", 0, 0.166, 0.5], ["Al", "4i", 0.3398, 0, 0.168]], "relaxed_in": "r²SCAN", "before_relaxation": {"source": "a calculated one from the Alexandria database", "space_group": "C2/m", "cell": {"a": 5.134, "b": 14.635, "c": 7.75, "beta": 109.25}, "sites": [["Ta", "4i", 0.2447, 0, 0.4893], ["Ta", "8j", 0.0994, 0.3239, 0.7024], ["Ta", "8j", 0.1588, 0.1011, 0.852], ["Al", "4g", 0, 0.253, 0], ["Al", "4h", 0, 0.1661, 0.5], ["Al", "4i", 0.3584, 0, 0.1664]]}}, "notes_on_the_results": {"notes": ["The crystal's structure is within 0.1 Å of space group I4/mcm.", "Learned potentials relaxed some other structures of this formula and put them higher, and DFT didn't calculate them, so one may still be lower. Of those with another symmetry than this one, the nearest is in space group P6_3/mcm, and is estimated to lie about 70 meV per atom higher.", "The relaxed crystal is itself among the listed phases, one from Alexandria.", "No lower state came from starting with parallel spins."]}, "run_times": {"relaxation_and_ground_state": ["The learned potential PET-MAD, first guess at the structure, which DFT may not use (16 atoms): 11 s on 4 vCPUs (AMD EPYC).", "Our DFT code, r²SCAN single point (16 atoms, 45 k-points, spin-polarised): 13 s on 4 vCPUs (AMD EPYC).", "Our DFT code, r²SCAN single point, 3 runs (16 atoms, 160 k-points, light settings): from 10 s to 15 s (spin-polarised) on 16 vCPUs (AMD EPYC), summing to 35 s.", "Our DFT code, r²SCAN relaxation, 2 runs (16 atoms): 25 s (375 k-points, 4 steps) and 39 s (160 k-points, 10 steps) on 16 vCPUs (AMD EPYC).", "Our DFT code, r²SCAN single point with band energies (16 atoms, 192 k-points, bands at 294 k-points): 16 s on 16 vCPUs (AMD EPYC).", "Our DFT code, r²SCAN single point with density of states (16 atoms, 80 k-points, 640-point k-mesh for the density of states): 12 s on 16 vCPUs (AMD EPYC).", "Our DFT code, r²SCAN+SOC single point with density of states (16 atoms, 80 k-points, 640-point k-mesh for the density of states): 50 s on 16 vCPUs (AMD EPYC).", "Together these used 49 vCPU-minutes."]}}